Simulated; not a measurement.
{"formula": "Fr2Li2SiO4", "space_group": "P-1", "property": "electric field gradients and quadrupole couplings", "method": {"name": "r²SCAN", "program": "dft", "known_error": "In our tests on 74 crystals, 83 quadrupole couplings of various elements lay typically 10% from the measured ones, and within 25% four times in five, though small ones can be far off."}, "notes": ["The gradients are for atoms at rest. Vzz is the tensor's principal value of largest size. A coupling is the size of eQVzz/h, for the isotope's tabulated quadrupole moment Q (Stone, IAEA, INDC(NDS)-0833, 2021). A site's number counts its element's sites in the structure's order.", "We haven't compared a gradient at Fr1 and Fr2 with measurement, so the known error doesn't cover it.", "The values leave out spin–orbit coupling.", "The remaining notes are on the crystal's structure and ground state.", "Nearly all the compounds of Fr from which the hull is built are copies of like elements' compounds, so a missing competing phase is likelier than usual.", "The gap in r²SCAN is typically 20 to 30% too narrow, by our tests."], "caution": "Some of these results are doubtful; see the notes after them.", "values": {"sites": {"Fr1": {"Vzz_1e21_V_per_m2": 32.7, "asymmetry": 0.31}, "Fr2": {"Vzz_1e21_V_per_m2": 17.4, "asymmetry": 0.75}, "Li1": {"Vzz_1e21_V_per_m2": 0.189, "asymmetry": 0.23, "Vzz_axis": "at 76° to its shortest bond (to O)", "isotope": "7Li", "quadrupole_coupling_size_MHz": 0.183, "highest_NQR_line_MHz": 0.092}, "Li2": {"Vzz_1e21_V_per_m2": 0.3, "asymmetry": 0.73, "Vzz_axis": "at 80° to its shortest bond (to O)", "isotope": "7Li", "quadrupole_coupling_size_MHz": 0.29, "highest_NQR_line_MHz": 0.157}, "Si": {"Vzz_1e21_V_per_m2": -1.77, "asymmetry": 0.99}, "O1": {"Vzz_1e21_V_per_m2": 4.73, "asymmetry": 0.3, "isotope": "17O", "quadrupole_coupling_size_MHz": 2.93, "highest_NQR_line_MHz": 0.864}, "O2": {"Vzz_1e21_V_per_m2": 3.96, "asymmetry": 0.27, "isotope": "17O", "quadrupole_coupling_size_MHz": 2.45, "highest_NQR_line_MHz": 0.725}, "O3": {"Vzz_1e21_V_per_m2": 4.53, "asymmetry": 0.36, "isotope": "17O", "quadrupole_coupling_size_MHz": 2.81, "highest_NQR_line_MHz": 0.822}, "O4": {"Vzz_1e21_V_per_m2": 4.29, "asymmetry": 0.4, "isotope": "17O", "quadrupole_coupling_size_MHz": 2.66, "highest_NQR_line_MHz": 0.774}}}, "structure": {"cell": {"a": 5.597, "b": 5.826, "c": 9.632, "alpha": 83.44, "beta": 77.12, "gamma": 87.32}, "sites": [["Fr", "2i", 0.014, 0.1548, 0.2932], ["Fr", "2i", 0.2804, 0.7357, 0.02], ["Li", "2i", 0.1983, 0.5885, 0.4231], ["Li", "2i", 0.4362, 0.1884, 0.4405], ["Si", "2i", 0.3627, 0.3144, 0.6952], ["O", "2i", 0.152, 0.358, 0.5959], ["O", "2i", 0.2447, 0.2012, 0.8565], ["O", "2i", 0.4244, 0.8582, 0.3941], ["O", "2i", 0.4929, 0.4474, 0.301]], "relaxed_in": "r²SCAN", "starting_structure": "a guess, made by putting other elements into another crystal's structure, with its cell estimated from like compounds, by learned potentials and a fit to DFT's volumes"}, "ground_state": {"method": "r²SCAN", "program": "dft", "energy_above_hull_meV_per_atom": 0, "magnetic_order": "none"}, "notes_on_the_results": {"notes": ["Where the asymmetry is near 1, Vzz's sign and axis say little."]}, "run_times": {"this_property": ["r²SCAN single point with electric field gradients (18 atoms, 144 k-points): 28 s on 16 vCPUs (Intel Xeon)."]}}